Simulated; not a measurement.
{"formula": "K5AsS4F2", "space_group": "Amm2", "property": "relaxed structure and formation energy", "method": {"name": "r²SCAN+rVV10", "program": "dft"}, "notes": ["A learned potential took the relaxation's first steps, and DFT finished it. No distortion of lower symmetry was looked for, except any that an order of spins or orbitals brings, so the crystal may be unstable against one.", "The hull is built from a list of measured and predicted phases of these elements, in the same method. Most of those were relaxed by a learned potential and then loosely by DFT, which in a few left the potential's cell as it was.", "A label such as K1 counts that element's sites, in the structure's order.", "Our list of phases has no other structure of this formula, so none was compared.", "The gap in r²SCAN+rVV10 is typically 20 to 30% too narrow, by our tests."], "structure": {"cell": {"a": 8.137, "b": 11.48, "c": 6.997}, "sites": [["K", "2a", 0, 0, 0], ["K", "8f", 0.2228, 0.208, 0.3864], ["As", "2b", 0.5, 0, 0.8842], ["S", "4c", 0.2808, 0, 0.705], ["S", "4e", 0.5, 0.1502, 0.072], ["F", "4d", 0, 0.2054, 0.1238]], "relaxed_in": "r²SCAN+rVV10", "before_relaxation": {"source": "a calculated one from the Alexandria database", "space_group": "Amm2", "cell": {"a": 8.317, "b": 11.764, "c": 7.137}, "sites": [["K", "2a", 0, 0, 0], ["K", "8f", 0.2252, 0.2071, 0.3977], ["As", "2b", 0.5, 0, 0.8899], ["S", "4c", 0.2827, 0, 0.7144], ["S", "4e", 0.5, 0.1483, 0.0767], ["F", "4d", 0, 0.2014, 0.1372]]}}, "values": {"formation_energy_eV_per_atom": -1.625, "energy_above_hull_meV_per_atom": 68, "cohesive_energy_eV_per_atom": 3.44, "band_gap_eV": 2.32, "gap_is_direct": false, "least_direct_gap_eV": 2.33, "density_g_per_cm3": 2.22, "volume_Å3_per_atom": 27.23, "magnetic_order": "none", "dimensions_of_bonding": 3, "is_polar": true, "nearest_neighbours_Å": {"As–S": 2.17, "K–F": 2.51}, "neighbours": {"K1": "2 F at 2.51 Å (140° apart) and 2 S at 3.08 Å [KF₂S₂, with angles of 96, 103 and 140°]", "K2": "2 F at 2.58 and 2.65 Å (88° apart), 4 S at 3.07 to 3.61 Å and 3 K at 3.63 Å", "As": "4 S (2 at 2.17 and 2 at 2.18 Å) [AsS₄ tetrahedron]", "S1": "1 As at 2.18 Å and 5 K (1 at 3.08, 2 at 3.30 and 2 at 3.61 Å)", "S2": "1 As at 2.17 Å and 4 K (2 at 3.07 and 2 at 3.22 Å)", "F": "5 K (1 at 2.51, 2 at 2.58 and 2 at 2.65 Å)"}, "shortest_distances_of_other_pairs_Å": {"K–As": 4.04}, "lowest_mixture_of_other_formulas": [{"formula": "K3AsS4", "space_group": "Pnma", "share_of_atoms": 0.667, "formation_energy_eV_per_atom": -1.056, "structure_is_from": "the Materials Project"}, {"formula": "KF", "space_group": "Fm-3m", "share_of_atoms": 0.333, "formation_energy_eV_per_atom": -2.967, "structure_is_from": "the Materials Project"}], "energy_above_that_mixture_meV_per_atom": 68}, "notes_on_the_results": {"notes": ["The formation energy is relative to bcc K, grey As, orthorhombic S₈ and F₂ molecules.", "No moments survive from a start with parallel spins.", "The band gap is indirect, from the zone-boundary point k = (0.5, 1, 0) to the zone-boundary point k = (0, 1, 0). The least direct gap lies at the zone-boundary point k = (0, 1, 0). Here k is in the reciprocal axes of the conventional cell."], "on_the_method": {"known_error": "On compounds with a large volume per atom in our tests, it missed measured formation enthalpies by 0.06 eV per atom and volumes by 1.7% on average. Its competing phases and elements may have used any of our builds. Put on one zero, their energies agreed within 0.13 meV per atom in nine of ten, but about one magnetic run in fifty ended in another state."}}, "run_times": {"relaxation_and_ground_state": ["The learned potential PET-MAD, first guess at the structure, which DFT may not use (12 atoms): 10 s on 4 vCPUs (AMD EPYC).", "r²SCAN+rVV10 single point, 2 runs (12 atoms): 26 s (36 k-points, spin-polarised) and 26 s (128 k-points) on 4 vCPUs (Intel Xeon).", "r²SCAN+rVV10 relaxation (12 atoms, 36 k-points, 5 steps): 18 s on 16 vCPUs (Intel Xeon).", "r²SCAN+rVV10 single point with band energies (12 atoms, 36 k-points, bands at 59 k-points): 20 s on 16 vCPUs (Intel Xeon).", "r²SCAN+rVV10 single point with band energies (12 atoms, 36 k-points, bands at 19 k-points): 25 s on 4 vCPUs (Intel Xeon).", "Together these used 16 vCPU-minutes."]}}